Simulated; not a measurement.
{"formula": "Al4B6O15", "space_group": "R3", "property": "Seebeck coefficient against doping and temperature", "of": {"carriers": "electrons"}, "method": {"name": "Boltzmann equation at a constant relaxation time, on r²SCAN's bands with spin–orbit coupling", "program": "The DFT code and BoltzTraP2 26.3.1"}, "notes": ["BoltzTraP2 interpolated the bands from 62 k-points that symmetry leaves distinct, and misses further points near the edges by about 1 meV.", "Each mass is that of one parabolic band with as many electrons and the same conductivity or Seebeck coefficient.", "The values without an axis are for grains of all orientations side by side.", "While one sign of carrier conducts, the coefficient depends on how the relaxation time changes with energy, and not on its length. The second set of values has scattering in proportion to the density of states, which in doped crystals missed measurements by more, nearly always falling short, and sometimes had the wrong sign.", "The highest power factor is sought among the dopings of 10¹⁷ to 10²¹ per cm³ that give the coefficient the carriers' own sign, and leave the Fermi level within 0.5 eV of the gap.", "Doping only moves the Fermi level in the static crystal's bands, which is crude at 10²¹ per cm³. Phonon drag and polarons are left out, and whether the crystal can be so doped or so heated isn't calculated.", "The remaining notes are on the crystal's structure and ground state.", "The gap in r²SCAN is typically 20 to 30% too narrow, by our tests."], "caution": "Some of these results are doubtful; see the notes after them.", "structure": {"cell": {"a": 11.44, "c": 6.48}, "sites": [["Al", "3a", 0, 0, 0], ["Al", "9b", 0.0243, 0.7675, 0.0578], ["B", "9b", 0.185, 0.0422, 0.3136], ["B", "9b", 0.1968, 0.1356, 0.6579], ["O", "9b", 0.0578, 0.155, 0.1805], ["O", "9b", 0.0702, 0.6844, 0.2594], ["O", "9b", 0.1549, 0.1176, 0.8594], ["O", "9b", 0.1622, 0.0274, 0.5254], ["O", "9b", 0.1748, 0.7979, 0.8999]], "relaxed_in": "r²SCAN", "starting_structure": "a calculated one from the Materials Project"}, "values": {"net_doping_per_cm3": [1e+18, 1e+19, 1e+20, 1e+21], "seebeck_coefficient_microvolt_per_K": {"300 K": [-429, -237, -82, null], "600 K": [-520, -323, -144, -32], "900 K": [-573, -375, -188, -46]}, "seebeck_coefficient_with_scattering_by_density_of_states_microvolt_per_K": {"300 K": [-379, -192, -52, null], "600 K": [-469, -274, -101, 3], "900 K": [-520, -323, -138, -1]}, "seebeck_coefficient_by_axis_microvolt_per_K": {"a": {"300 K": [-430, -237, -82, null], "600 K": [-520, -324, -144, -32], "900 K": [-573, -376, -188, -46]}, "c": {"300 K": [-429, -236, -81, null], "600 K": [-519, -322, -143, -30], "900 K": [-571, -374, -186, -46]}}, "conductivity_over_relaxation_time_1e18_per_ohm_m_s": {"300 K": [0.045, 0.45, 4.3, null], "600 K": [0.044, 0.43, 4.2, 30], "900 K": [0.041, 0.41, 4.0, 28]}, "conductivity_over_relaxation_time_by_axis_1e18_per_ohm_m_s": {"a": {"300 K": [0.048, 0.48, 4.6, null], "600 K": [0.046, 0.46, 4.4, 33], "900 K": [0.044, 0.44, 4.2, 30]}, "c": {"300 K": [0.04, 0.4, 3.8, null], "600 K": [0.038, 0.38, 3.7, 25], "900 K": [0.036, 0.36, 3.5, 23]}}, "fermi_level_above_the_conduction_band_bottom_eV": {"300 K": [-0.06, 0.0, 0.12, null], "600 K": [-0.18, -0.06, 0.1, 0.5], "900 K": [-0.33, -0.14, 0.07, 0.47]}, "conductivity_mass_in_electron_masses": {"300 K": [0.62, 0.62, 0.65, null], "600 K": [0.65, 0.65, 0.67, 0.93], "900 K": [0.68, 0.68, 0.71, 1.0]}, "seebeck_mass_in_electron_masses": {"300 K": [0.61, 0.61, 0.61, null], "600 K": [0.61, 0.61, 0.62, 0.53], "900 K": [0.62, 0.62, 0.62, 0.52]}, "highest_power_factor_over_relaxation_time_1e10_W_per_m_K2_s": {"300 K": 3.2, "600 K": 8.6, "900 K": 15}, "doping_at_that_power_factor_per_cm3": {"300 K": 4e+19, "600 K": 1e+20, "900 K": 2e+20}, "seebeck_coefficient_at_that_power_factor_microvolt_per_K": {"300 K": -137, "600 K": -136, "900 K": -146}, "gap_of_these_bands_eV": 6.59}, "ground_state": {"method": "r²SCAN", "program": "dft", "energy_above_hull_meV_per_atom": 0, "magnetic_order": "none"}, "notes_on_the_results": {"notes": ["The bands have a gap of 6.59 eV, against a gap of 6.59 eV without spin–orbit coupling.", "Within 0.3 eV of their bottom, the conduction bands have minima at Γ (one valley).", "A null Seebeck coefficient at one doping is where the Fermi level would lie over 0.5 eV beyond the gap, which wasn't calculated."], "on_the_method": {"known_error": "In our only tests with gaps over 1 eV in r²SCAN, on three oxides and TiCoSb, whose gaps reach 2.2 eV, it fell short of all 14 measured coefficients, typically by a third."}}, "run_times": {"this_property": ["r²SCAN+SOC single point with band energies, 3 runs (25 atoms, 54 k-points): from 13 s (bands at 3 k-points) to 50 s (bands at 32 k-points) on 16 vCPUs, summing to 1.8 min.", "BoltzTraP2, band interpolation and Boltzmann transport (25 atoms, 26 bands, 62 irreducible k-points): 9 s on 4 vCPUs (AMD EPYC).", "BoltzTraP2, band interpolation and search for valleys (25 atoms, 26 bands, 62 irreducible k-points): 3 s on 4 vCPUs (AMD EPYC).", "Together these used 29 vCPU-minutes."]}}